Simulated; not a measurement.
{"film": "amorphous In–Ga–Zn oxide (In:Ga:Zn = 4:1:1)", "defect": "one added H", "method": "Plane-wave PAW DFT in VASP 6.6.1, with the potentials In_d, Ga_d_GW, Zn, O and H, at 450 eV, in a periodic amorphous cell of about 72 metal atoms, made self-consistent at the one k-point (¼, ¼, ¼). Each run begins with a rough one in PBEsol, which in a charged cell gives a BRMIX warning, as it starts from neutral atoms. Every run is a single point at a structure that r²SCAN relaxed in our DFT code, in a cell that a learned potential had quenched. A defect's structure is a minimum from a search about one site. It needn't be the lowest there, nor its charge the stable one. The cell has one defect for about 100 O, and a uniform background cancels any charge. Its O are matched to the perfect film's by the least movement, which also names any vacant site, and a distance from the defect is from the nearest of that site and its H. r²SCAN and LAK are meta-GGAs, and HSE06 is a screened hybrid. A quadrupole coupling, as NMR sees it, is C_Q = eQV_zz/h, where V_zz is the largest principal value in size of the electric field gradient at the nucleus, with the atoms at rest and no spin. η is that tensor's asymmetry, from 0 to 1, and near 1 the sign of C_Q means little. Q is 2.85783 for ²H, −25.58 for ¹⁷O, 772 for ¹¹⁵In, 107 for ⁷¹Ga and 122 for ⁶⁷Zn, in mb (Pyykkö, Mol. Phys. 116, 1328, 2018), the last good to 8%. The cores are frozen, so their polarisation is left out. The atoms described are any H, any hydroxyl's O, the nearest metal to any H on metal and, where electrons are trapped, the nearby metal or pair of metals whose spheres gain most s electrons in r²SCAN. Beside an H, those must also match the metals that hold the electrons in our DFT code. If that leaves no O or no metal, the most changed one is added, which is that within 4 Å whose 1s level the defect moves most, up or down. In, Ga and Zn count as bonded to O within 2.65, 2.35 and 2.5 Å, and to H within 2.45, 2.2 and 2.25, and H to O within 1.3.", "film's_making": "The film is modelled by 7 cubic, periodic and stoichiometric cells of 174 atoms, with no surface and no hydrogen of their own. A learned potential cooled each from a melt, at 10 K/ps from 1,900 to 700 K, at no pressure. 1 more of this film's cells was dropped for beginning to crystallise. r²SCAN relaxed the cells to zero pressure, though a cube keeps a shear stress of about 1 GPa, and aged them: it put a vacancy (neutral, and +2) or a proton at each O, or a hydride beside each metal atom, relaxed, undid that and relaxed again, and kept any form that was over 0.04 eV lower with no O–O or metal–metal bond. A wider search can still find lower ones. A sputtered or ALD film isn't made so, and its structure may differ.", "known_errors": "Against PySCF's r²SCAN with all electrons in 11 small molecules, the gradients at In, Ga and Zn were on average 10 to 12% too small with the usual potentials, and 2 to 4% with semicore ones, which free the next s and p shells. With either they were about 4% too small at O, and 3% too large at H. In four cells of amorphous InGaZnO₄, semicore potentials raised In's by 10%, Ga's by 9% and Zn's by 4%. No value here is corrected for that. In five defects' cells with the usual potentials, a cutoff of 600 eV or four k-points moved an element's in r²SCAN by under 1% on average. No larger cell was tried, and no second code has repeated a film.", "lab_check": "Against seven measured couplings of Zn, Ga and O in crystalline oxides and hydroxides, r²SCAN's median miss was 20%, which misses our bar of 15%, LAK's 20% and HSE06's 18%. r²SCAN's were 20 to 26% too small at three Ga, 43% at the one Zn, and up to 17% too large at three O. With semicore potentials, which we tried afterwards, its median miss was 18%. We found none at In or H, or in a film.", "series": "Quadrupole couplings: added H atoms in amorphous In–Ga–Zn oxide (In:Ga:Zn = 4:1:1)", "cell": {"name": "cell 5, site 157", "atoms_with_no_defect": "In48 Ga12 Zn12 O102", "side_Å": 13.17, "film's_density_g/cm³": 6.37}, "charge": "+1", "hydrogen_is": "a hydroxyl", "atoms_within_4_Å_of_the_defect_or_described_below,_by_their_numbers_in_this_cell,_xyz_in_Å": "H 174: 0.00 0.00 0.00; O 74: 0.69 0.69 0.01; O 112: -1.23 -1.40 -0.62; Zn 71: -0.95 -0.26 -2.11; O 92: -1.47 1.30 1.55; Ga 48: 2.21 0.48 -1.15; In 12: 1.53 0.91 1.90; O 126: 0.68 0.67 -2.56; O 87: -1.94 1.56 -1.61; O 111: 1.25 -1.33 2.44; O 157: 3.22 0.49 0.60; In 38: -0.18 2.66 -2.09; In 29: -2.20 -0.44 2.55; In 47: -3.05 1.58 0.18; O 161: -1.35 -2.44 2.15; O 77: 2.81 -1.09 -1.85; In 23: -0.66 -3.39 -1.08; O 103: -3.66 -0.36 0.89; In 1: -3.34 -1.82 -0.68; In 4: 2.08 -3.00 1.47", "about_this_form": ["The film doesn't go back once this defect is undone, so its changes include a lasting rearrangement."], "nuclei": [{"nucleus": "²H of atom 174", "is": "a hydroxyl's H", "neighbours_(and_how_many_O_each_metal_has)": "nearest O at 0.980 and 1.96 Å; its O has Ga at 1.92 Å (5 O), In at 2.08 Å (5 O)", "C_Q_MHz": {"r²SCAN": 0.244, "LAK": 0.243, "HSE06": 0.246}, "η": {"r²SCAN": 0.09, "LAK": 0.09, "HSE06": 0.09}}, {"nucleus": "¹⁷O of atom 74", "is": "a hydroxyl's O", "neighbours_(and_how_many_O_each_metal_has)": "Ga at 1.92 Å (5 O), In at 2.08 Å (5 O); H at 0.980 Å", "from_the_defect_Å": 0.98, "in_the_perfect_film": "Ga at 1.89 Å (5 O), In at 2.07 Å (5 O), In at 2.24 Å (5 O)", "moved_from_there_Å": 0.26, "in_the_perfect_film_in_r²SCAN": {"C_Q_MHz": 4.84, "η": 0.57}, "C_Q_MHz": {"r²SCAN": -5.98, "LAK": -6.17, "HSE06": -6.0}, "η": {"r²SCAN": 0.85, "LAK": 0.75, "HSE06": 0.9}}, {"nucleus": "¹¹⁵In of atom 29", "is": "the most changed metal within 4 Å", "neighbours": "O at 2.14, 2.21, 2.21, 2.21, 2.28 and 2.29 Å; nearest metal Ga at 3.05 Å", "from_the_defect_Å": 3.4, "in_the_perfect_film": "O at 2.09, 2.11, 2.12, 2.24 and 2.32 Å; nearest metal Ga at 3.04 Å", "moved_from_there_Å": 1.85, "in_the_perfect_film_in_r²SCAN": {"C_Q_MHz": -216, "η": 0.73}, "C_Q_MHz": {"r²SCAN": 204, "LAK": 199, "HSE06": 214}, "η": {"r²SCAN": 0.81, "LAK": 0.81, "HSE06": 0.82}}], "other_atoms_within_4_Å": {"columns": "the atom (and its neighbours), its distance from the defect in Å, C_Q in MHz in the perfect film in r²SCAN, the same here in r²SCAN, LAK and HSE06, and η here in r²SCAN", "rows": ["O 112 (In2Zn, was In3Zn) 1.96 1.36 3.08 2.93 3.22 0.23", "Zn 71 (4 O) 2.33 23.2 30.1 30.7 30.6 0.35", "O 92 (In2Zn) 2.50 6.16 3.81 3.71 3.87 0.61", "Ga 48 (5 O) 2.54 15.3 12.7 12.9 13.1 0.54", "In 12 (5 O) 2.61 -313 -318 -314 -335 0.92", "O 126 (In2GaZn) 2.73 -0.84 -1.08 -1.09 -1.03 0.63", "O 87 (In3Zn) 2.96 -2.79 3.30 3.15 3.45 0.89", "O 111 (In3Ga, was In4Ga) 3.05 -2.07 2.65 2.51 2.74 0.31", "O 157 (InGa2) 3.31 3.88 4.24 3.94 4.46 0.77", "In 38 (5 O) 3.39 -172 166 164 174 0.88", "In 47 (5 O) 3.44 166 247 242 261 0.04", "O 161 (In2Ga) 3.52 5.85 4.62 4.41 4.75 0.61", "O 77 (Ga2Zn2) 3.54 -3.96 -3.86 -3.63 -4.09 0.69", "In 23 (5 O) 3.62 -238 -264 -259 -280 0.51", "O 103 (In4, was In3) 3.79 3.48 1.80 1.66 1.94 0.37", "In 1 (5 O) 3.87 245 189 188 199 0.72", "In 4 (6 O) 3.94 -209 -231 -228 -244 0.66"]}, "run_times": ["r²SCAN ground state, with core levels and field gradients, in VASP, 2 runs (174 to 175 atoms): 583 to 977 s each on 16 vCPUs (AMD EPYC).", "LAK ground state, with core levels and field gradients, in VASP (175 atoms): 1,026 s on 16 vCPUs (AMD EPYC).", "HSE06 ground state, with core levels and field gradients, in VASP (175 atoms): 3,292 s on 16 vCPUs (Intel Xeon)."]}